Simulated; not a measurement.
{"property": "migration barrier, by several methods", "host": "In2O3", "host_structure": "bixbyite", "defect": "interstitial Co", "charge": 2, "unpaired_electrons": 3, "definition": "The highest point of the lowest path that was found on which the guest can travel without end in at least one direction, counted from the defect's lowest form (a form is a relaxed local minimum), at a fixed charge and spin. As for diffusion in equilibrium, the path needn't pass through that form, though a guest that starts there has to get out of it first. The guest may take a host atom's site while that atom stays beside it (within 3.3 Å for the lowest form, unless the path has a lower one, and about 4.7 Å on the way, or 0.3 Å more in the larger cell). It leaves out the energy to form the defect, and any trapping at others. That path is r²SCAN's, for travel in all three dimensions. A rough first look in r²SCAN tried the charges +3, +2, +1 and 0, and set aside 0, for which it had no lowest form that held its carriers. This one was taken as the lowest of the rest over part of the gap. It needn't be the stable one at a given Fermi level.", "in_every_method": "The structures are r²SCAN's, in fixed supercells on the host's r²SCAN lattice, and the other methods' values are at those. A method shares the doubts of those that it builds on. There is no zero-point, thermal or spin–orbit term, and the two functionals have no added dispersion term. The number of unpaired electrons is held. A charged cell has a uniform background, and no correction, which would nearly cancel in a barrier.", "check_against_measurements": "The only measured barriers of interstitials in oxides were of H, Li and He in TiO₂, SnO₂ and In₂O₃. The methods agreed far better with each other than with those. The search can miss a lower form or path, which no later method would mend, and a measured barrier can include trapping or be along a harder direction.", "methods": [{"method": "r²SCAN", "program": "dft", "how": "Plane-wave PAW DFT, on the host's r²SCAN lattice, with the supercell fixed and all atoms free. Forms were relaxed from many starts and joined by climbing-image elastic bands, in r²SCAN at 420 eV, in 80 sites with one mean-value k-point. The search then went on from its low forms and hops in 320 sites with one mean-value k-point. In all it took 229 relaxations and 107 bands in r²SCAN. r²SCAN's barrier is from single points on the deciding structures, at 520 eV with 2×2×2 k-points. Those runs were made earlier, and aren't among the times below.", "known_error": "It missed 5 measured barriers in oxides by 0.42 eV on average (at worst 1.16 too low).", "barrier_eV": 0.72}, {"method": "HSE06", "program": "dft", "how": "r²SCAN's value, plus the change from r²SCAN to HSE06 in self-consistent single points, in 80 sites at 520 eV with one mean-value k-point.", "known_error": "It missed 5 measured barriers in oxides by 0.44 eV on average (at worst 1.17 too low).", "barrier_eV": 0.79}, {"method": "RPA+ on r²SCAN's orbitals", "program": "dft", "how": "r²SCAN's value, plus the change from r²SCAN to exact exchange with random-phase correlation and a local short-range correction, evaluated once on r²SCAN's orbitals. That is for the whole cell of 80 sites at 500 eV, without the cores' correlation, at the one k-point (½, ½, 0).", "known_error": "It missed 5 measured barriers in oxides by 0.47 eV on average (at worst 1.16 too low). Another k-point moved its change by up to 0.24 eV in a test with a small gap, and by 0.03 or less in four others.", "barrier_eV": 0.88, "each_run_with_its_scf": ["32.4 minutes on 32 vCPUs, with 29 GiB", "29.2 minutes on 32 vCPUs, with 29 GiB"]}, {"method": "RPA+ on HSE06's orbitals", "program": "dft", "how": "HSE06's value, plus the change from HSE06 to exact exchange with random-phase correlation and a local short-range correction, evaluated once on HSE06's orbitals. That is for the whole cell of 80 sites at 500 eV, without the cores' correlation, at the one k-point (½, ½, 0).", "known_error": "It missed 5 measured barriers in oxides by 0.47 eV on average (at worst 1.16 too low). Other k-points moved its change by up to 0.05 eV in five hops in Si and Ge.", "barrier_eV": 0.9, "each_run_with_its_scf": ["37.2 minutes on 32 vCPUs, with 38 GiB", "39.4 minutes on 32 vCPUs, with 38 GiB"]}, {"method": "CCSD(T) embedded in RPA+", "program": "dft", "how": "The value in RPA+ on HSE06's orbitals, plus the change when coupled cluster with singles, doubles and perturbative triples replaces it for 63 electrons on and around 1 Co and 6 O, in the same cell and at the same k-point. It keeps about 8 to 11 virtual natural orbitals for each occupied one, with an MP2 correction for more. The rest of the crystal stays in RPA+.", "known_error": "It missed 5 measured barriers in oxides by 0.46 eV on average (at worst 1.13 too low). A larger region or more virtual orbitals moved it by up to 0.03 eV in five simple closed-shell hops.", "barrier_eV": 0.87, "each_run_with_its_scf_and_rpa": ["171.2 minutes on 60 vCPUs, with 85 GiB", "111.0 minutes on 60 vCPUs, with 86 GiB"]}], "warnings_in_those_runs": {"correlation_precision": "With these settings, the correlated method runs partly below double precision."}, "structures": {"about": "r²SCAN's places in the smaller cell, in Å, of the atoms near the change, at the minimum and then at the saddle, where like atoms are paired by nearness. The saddle needn't lie beside the minimum, so the arrows needn't show a single hop, and an atom's periodic image may be nearer to the guest than the place that is shown. A star marks CCSD(T)'s region.", "unit_cell_ang": [[10.157, 0.0, 0.0], [0.0, 10.157, 0.0], [0.0, 0.0, 10.157]], "supercell_ang": [[0.0, 10.157, 0.0], [10.157, 0.0, 0.0], [0.0, 0.0, -10.157]], "atoms": ["Co* 0.00 0.00 0.00 → -0.57 -0.51 -0.61", "O* -2.06 0.11 -0.11 → -2.23 0.20 -0.26", "O* 0.14 -2.09 -0.10 → 0.21 -2.15 -0.09", "O* -0.23 0.11 -2.26 → -0.32 0.16 -2.35", "O* 0.10 0.14 2.10 → 0.04 0.12 2.17", "O* 2.28 -0.22 -0.10 → 2.44 -0.28 -0.13", "O* 0.11 2.28 0.24 → 0.10 2.46 0.26", "In -1.48 -1.48 1.51 → -1.43 -1.45 1.64", "In 1.44 -1.34 -1.77 → 1.60 -1.37 -1.73", "In 1.78 1.44 1.35 → 1.63 1.31 1.23", "In -1.34 1.79 -1.43 → -1.28 1.94 -1.36", "O -2.62 -2.69 0.25 → -2.56 -2.61 0.30", "In -1.21 -3.42 -1.31 → -1.21 -3.44 -1.31", "O 0.15 -2.66 -2.88 → 0.20 -2.61 -2.85", "O -2.62 -2.18 -2.49 → -2.59 -2.18 -2.47"]}, "run_times": ["r²SCAN single point, in the DFT code, 2 runs (81 atoms): 25 to 29 s each on 16 vCPUs (AMD EPYC).", "HSE06 single point, in the DFT code, 2 runs (81 atoms): 180 to 223 s each on 16 vCPUs (AMD EPYC).", "RPA+ single point on r²SCAN's orbitals, in the DFT code, 2 runs (81 atoms): 1,753 to 1,945 s each on 32 vCPUs (AMD EPYC).", "RPA+ single point on HSE06's orbitals, in the DFT code, 2 runs (81 atoms): 2,235 to 2,364 s each on 32 vCPUs (AMD EPYC).", "CCSD(T) within RPA+ single point on HSE06's orbitals, in the DFT code, 2 runs (81 atoms): 6,663 to 10,273 s each on 60 vCPUs (AMD EPYC, Intel Xeon)."]}